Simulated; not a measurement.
{"formula": "CuZn", "space_group": "Pm-3m", "property": "the elastic constants, and the bulk, shear and Young's moduli", "method": {"name": "small strains, starting from the crystal as relaxed in LAK", "program": "VASP 6.6.1", "run_in": "LAK", "as_run": ["VASP strained the relaxed crystal, in LAK."], "in_general": "The cell is strained slightly along each independent direction, its atoms are relaxed, and the elastic constants are read from the stresses, in the ground state's own method and magnetic order. The moduli are Hill's means for a dense polycrystal at 0 K. They say how a perfect crystal gives at first, and nothing of when it yields or breaks. Our DFT code, VASP or ABINIT gives the forces and stresses, and our own scripts fit the constants to them. Outside our DFT code they also relax the atoms, and they correct VASP's stress for its cutoff."}, "notes": ["VASP strained the relaxed crystal, in LAK."], "caution": "Some of these results are doubtful; see the notes after them.", "structure": {"cell": {"a": 2.978}, "sites": [["Cu", "1a", 0, 0, 0], ["Zn", "1b", 0.5, 0.5, 0.5]], "relaxed_in": "LAK", "starting_structure": "a measured one from the Crystallography Open Database"}, "values": {"bulk_modulus_in_GPa": 120, "shear_modulus_in_GPa": 44, "Young's_modulus_in_GPa": 117}, "notes_on_the_results": {"notes": ["Elastic constants in GPa (atoms relaxed under strains of about 2%): C₁₁ = 136, C₁₂ = 112, C₄₄ = 94.2.", "A polycrystal, by Hill's mean: bulk modulus 120 GPa, shear modulus 43.6 GPa, Young's modulus 117 GPa, Poisson's ratio 0.34. The crystal is so anisotropic that the mean is only a rough guide, since Reuss's and Voigt's bounds put the shear modulus between 25.8 and 61.5 GPa."]}, "run_times": {"this_calculation": ["The learned potential PET-OMat, finite-difference Hessian to precondition DFT's relaxation, 2 runs (2 atoms): 1 s each on 4 vCPUs (Intel Xeon).", "VASP, LAK relaxation in a fixed cell for the elastic constants, 2 runs (2 atoms, 27×27×27 k-mesh, 1 step): 4.3 to 6.2 min each on 16 vCPUs.", "Together these used 2.8 vCPU-hours."]}}